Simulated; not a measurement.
{"formula": "TaMoPt2", "space_group": "P4/mmm", "property": "electric field gradients and quadrupole couplings", "method": {"name": "r²SCAN", "program": "dft", "known_error": "These runs use's own PAW data, which differ from the ground state's."}, "notes": ["The gradients are for atoms at rest. Vzz is the tensor's principal value of largest size. A coupling is the size of eQVzz/h, for the isotope's tabulated quadrupole moment Q (Stone, IAEA, INDC(NDS)-0833, 2021).", "Spin–orbit coupling is left out, which can move the gradients at and beside Ta and Pt. In our tests it moved some heavy elements' by next to nothing, and Bi's in Bi₂Se₃ by over half.", "We haven't compared a gradient at Pt with measurement, so the known error doesn't cover it."], "caution": "Some of these results are doubtful; see the notes after them.", "values": {"sites": {"Ta": {"Vzz_1e21_V_per_m2": 5.04, "asymmetry": 0.0, "isotope": "181Ta", "quadrupole_coupling_size_MHz": 386, "highest_NQR_line_MHz": 82.8}, "Mo": {"Vzz_1e21_V_per_m2": 1.42, "asymmetry": 0.0, "isotope": "95Mo", "quadrupole_coupling_size_MHz": 0.754, "highest_NQR_line_MHz": 0.226}, "Pt": {"Vzz_1e21_V_per_m2": -11.2, "asymmetry": 0.39, "Vzz_axis": "along c"}}}, "structure": {"cell": {"a": 3.899, "c": 4.11}, "sites": [["Ta", "1a", 0, 0, 0], ["Mo", "1c", 0.5, 0.5, 0], ["Pt", "2e", 0, 0.5, 0.5]], "relaxed_in": "r²SCAN", "starting_structure": "a calculated one from the Alexandria database"}, "ground_state": {"method": "r²SCAN", "program": "dft", "energy_above_hull_meV_per_atom": 72, "magnetic_order": "none"}, "notes_on_the_results": {"notes": ["By Löwdin's projections in the DFT code, Pt's d orbitals hold 8.81 electrons, and dxy + dx²−y² − (dxz + dyz)/2 − dz² is +0.02, with z along the axis of Vzz. These counts move charge from anions to cations, so they compare only between sites with like neighbours, and to about 0.03 electron. A positive imbalance makes Vzz more positive, but uneven p orbitals, which aren't counted, often outweigh it.", "The gradient at Pt is what is left of large parts that cancel.", "At Ta and Mo, a coarser mesh of k-points may change the gradient by up to a quarter, or by 0.04 × 10²¹ V/m² where it is small."]}, "run_times": {"this_property": ["r²SCAN single point with electric field gradients (4 atoms, 15,200 k-points): 3.3 min on 4 vCPUs (Intel Xeon).", "r²SCAN single point with electric field gradients on a coarser k-mesh as a check (4 atoms, 6,300 k-points): 74 s on 4 vCPUs (Intel Xeon).", "r²SCAN single point (4 atoms, 3,168 k-points): 14 s on 4 vCPUs (AMD EPYC).", "Together these used 19 vCPU-minutes."]}}